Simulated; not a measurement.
{"formula": "Zn3V2O8", "space_group": "Cmce", "property": "orbital make-up of the electronic states", "method": {"name": "r²SCAN, with Löwdin's projections of the states", "program": "our DFT code", "known_error": "In our tests on 61 crystals, our DFT code and VASP agreed within 0.05 eV on a centre and 1 point on a share nine times in ten, but another choice of orbitals often changes a share by 10 to 60% of itself, and typically moves a centre by 0.1 eV, or by 0.3 for an early metal's d and 0.7 for a metal's p."}, "notes": ["Our DFT code projects the states on free atoms' orbitals, made orthogonal by Löwdin's method, and our own script averages over energy, so counts and shares are approximate.", "A shell's centre is the mean energy of the middle 80% of its filled states, over all its element's atoms, and its marks are the means around their 10% and 90% points. Its count includes its share of the bonds, so a formally empty shell has one too.", "What a shell has below the lowest energy that is counted, as in the 2s bands of N, O and F, is left out, so its count can be short.", "In our tests against measurement (in arXiv:1505.05245 and arXiv:2007.11150), r²SCAN put the d states of Zn and Cd 1.6 to 3.2 eV too high.", "Energies are from the valence-band top, and states are counted down to −12 eV, or −17 for Zn 3d. A shell may have gaps between its marks, so its centre is a mean and needn't be a level. Weight in a distant band can pull a mark far out, and the centre too.", "The shares of the highest filled and the lowest empty state are means over any states that are degenerate with them. Those within 0.3 eV can differ, since a flatter band nearby can outweigh that state.", "The rest of the states lies in shells that aren't named, such as most elements' outer s, or in no orbital, as between the atoms. Most metals' empty p shells aren't projected on, so their neighbours' counts and shares take in part of that weight.", "The remaining notes are on the crystal's structure and ground state.", "In our tests on thirteen oxides of pentavalent V, the gap in r²SCAN was from 13% narrower than the measured one to 30% wider, and more often wider."], "values": {"filled_shells": {"Zn 3d": {"electrons_per_atom": 9.9, "centre_eV": -4.36, "lower_mark_eV": -5.4, "upper_mark_eV": -2.1}, "V 3d": {"electrons_per_atom": 2.9, "centre_eV": -3.38, "lower_mark_eV": -5.4, "upper_mark_eV": -1.5}, "O 2p": {"electrons_per_atom": 5.0, "centre_eV": -2.69, "lower_mark_eV": -5.3, "upper_mark_eV": -0.6}}, "shares_within_0.3_eV_of_the_valence_band_top_percent": {"O 2p": 82, "Zn 3d": 16, "V 3d": 1, "the rest": 1}, "shares_within_0.3_eV_of_the_conduction_band_bottom_percent": {"V 3d": 70, "O 2p": 20, "the rest": 10}, "shares_of_the_highest_filled_state_percent": {"O 2p": 84, "Zn 3d": 15, "the rest": 1}, "shares_of_the_lowest_empty_state_percent": {"V 3d": 72, "O 2p": 16, "the rest": 11}}, "structure": {"cell": {"a": 6.052, "b": 11.54, "c": 8.243}, "sites": [["Zn", "4a", 0, 0, 0], ["Zn", "8e", 0.25, 0.1361, 0.25], ["V", "8f", 0, 0.1223, 0.6202], ["O", "8f", 0, 0.0005, 0.7547], ["O", "8f", 0, 0.2501, 0.2277], ["O", "16g", 0.2284, 0.1183, 0.5011]], "relaxed_in": "r²SCAN", "starting_structure": "a calculated one from the Materials Project"}, "ground_state": {"method": "r²SCAN", "program": "our DFT code", "energy_above_hull_meV_per_atom": 0, "magnetic_order": "none"}, "run_times": {"this_property": ["Our DFT code, r²SCAN single point with density of states (26 atoms, 75 k-points, 847-point k-mesh for the density of states): 34 s on 16 vCPUs (AMD EPYC)."]}}